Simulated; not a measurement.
{"formula": "CsYHgSe3", "space_group": "Cmcm", "property": "relaxed structure and ground state", "method": {"name": "PBE", "program": "dft", "in_general": "The crystal is relaxed with density functional theory in a plane-wave PAW code, using PBE, a GGA functional, with spin. DFT starts from a learned potential's guess (PET-MAD or PET-OMat) where that lies near the starting structure, and from the starting structure too where the guess goes far. A few collinear magnetic orders are tried wherever a moment survives, and the relaxation keeps the starting symmetry unless such an order lowers it. All this is at 0 K, for perfectly ordered crystals, without zero-point energy, spin–orbit coupling, a Hubbard U or long-range dispersion forces."}, "structure": {"cell": {"a": 4.301, "b": 16.374, "c": 11.164}, "sites": [["Cs", "4c", 0, 0.2552, 0.25], ["Y", "4a", 0, 0, 0], ["Hg", "4c", 0, 0.5451, 0.25], ["Se", "4c", 0, 0.9394, 0.25], ["Se", "8f", 0, 0.3822, 0.5408]], "relaxed_in": "PBE", "starting_structure": "a measured one from the Crystallography Open Database", "before_relaxation": {"space_group": "Cmcm", "cell": {"a": 4.223, "b": 15.839, "c": 10.997}, "sites": [["Cs", "4c", 0, 0.2563, 0.25], ["Y", "4a", 0, 0, 0], ["Hg", "4c", 0, 0.5472, 0.25], ["Se", "4c", 0, 0.9399, 0.25], ["Se", "8f", 0, 0.3784, 0.5416]]}}, "values": {"volume_Å3_per_atom": 32.76, "density_g_per_cm3": 5.57, "formation_energy_eV_per_atom": -1.252, "band_gap_eV": 1.4, "least_direct_gap_eV": 1.4, "magnetic_order": "none"}, "measured": ["Measured at 153 K: a = 4.223 Å, b = 15.839 Å and c = 10.997 Å (Mitchell et al., Inorganic Chemistry, 2003; COD 4313795). The relaxed volume is 6.9% larger. In the measured cell, the relaxed fractional coordinates put every atom within 0.07 Å of its measured place."], "notes_on_the_results": {"notes": ["Relaxed CsYHgSe₃: space group Cmcm, 12 atoms in the primitive cell, 32.76 Å³ per atom, 5.57 g/cm³", "Neighbours: Cs has 8 Se (2 at 3.70, 2 at 3.86 and 4 at 3.89 Å). Y has 6 Se (4 at 2.93 and 2 at 2.96 Å) [YSe₆ octahedron, angles 85 to 95°]. Hg has 4 Se (2 at 2.62 and 2 at 2.76 Å) [HgSe₄ tetrahedron, angles 102 to 126°]. Se1 has 2 Hg at 2.76 Å, 2 Y at 2.96 Å and 2 Cs at 3.70 Å. Se2 has 1 Hg at 2.62 Å, 2 Y at 2.93 Å and 3 Cs (1 at 3.86 and 2 at 3.89 Å). The shortest Y–Hg distance is 3.60 Å.", "Formation energy: −1.252 eV per atom, from bcc Cs (space group Im-3m), hcp Y (space group P6_3/mmc), bcc Hg (space group Im-3m; PBE puts this form 12 meV per atom lower than α-Hg) and trigonal Se (space group P3_121).", "Magnetism: no moments survive from a start with parallel spins.", "Band gap (PBE): 1.40 eV, direct, at Γ."]}, "run_times": {"this_calculation": ["PBE single point, 2 runs (12 atoms): 11 s (24 k-points, spin-polarised) and 12 s (120 k-points) on 4 vCPUs (AMD EPYC).", "PBE relaxation (12 atoms, 24 k-points, 5 steps): 11 s on 4 vCPUs (AMD EPYC).", "PBE single point with band energies, 2 runs (12 atoms, 24 k-points): 7 s (bands at 4 k-points) and 15 s (bands at 49 k-points) on 4 vCPUs (AMD EPYC).", "Together these used 3.7 vCPU-minutes."]}}